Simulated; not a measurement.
{"formula": "Ga3AlN4", "space_group": "Pm", "property": "surface energy and band edges", "of": {"face": "(0 0 1)", "terminations": ["GaN, with GaN at 0.94 Å and AlN at 2.74 Å beneath it as cut", "GaN, with AlN at 0.88 Å beneath it as cut"]}, "method": {"name": "r²SCAN on a slab, with HSE06 for the band edges that are marked so", "program": "dft", "known_error": "In our tests on ten faces, ionisation energies were on average 0.4 eV off in HSE06 and 0.8 in r²SCAN, and up to 1.1 and 1.7 too low (MgO), and seven faces' affinities 0.3 and 0.4 eV off on average, and up to 0.9 and 1.2; the surface energy is untested."}, "notes": ["The band edges are the crystal's own, and leave out the face's states in the gap, which either side may hold.", "The cut breaks 12.3 Ga–N (1.94 to 1.96 Å) bonds per nm², for the two new faces together.", "The slab's two sides differ, so its energy and stress are their means, and any pair of numbers is in the order of the terminations.", "The slab is bare and stoichiometric. A learned potential (PET-OMat) chose its cut and starting positions, from which r²SCAN relaxed it, with its middle held. A reconstruction may have been missed.", "The remaining notes are on the crystal's structure and ground state.", "The gap in r²SCAN is typically 20 to 30% too narrow, by our tests."], "values": {"mean_surface_energy_J_per_m2": 1.89, "ionisation_energy_eV": [6.16, 5.95], "electron_affinity_eV": [3.27, 3.06], "ionisation_energy_hse06_eV": [6.6, 6.35], "electron_affinity_hse06_eV": [2.88, 2.64], "filled_surface_states_above_valence_top_eV": 0.18, "empty_surface_states_below_conduction_bottom_eV": 0.3, "mean_tensile_surface_stress_averaged_over_directions_N_per_m": -1.5, "outer_atoms_move_out_from_slab_middle_A": [{"Ga": -0.28, "N": 0.01}, {"N": -0.08, "Ga": -0.26}]}, "structure": {"cell": {"a": 5.139, "b": 3.163, "c": 5.477, "beta": 90.04}, "sites": [["Ga", "1a", 0, 0, 0], ["Ga", "1a", 0.4994, 0, 0.6653], ["Ga", "1b", 0.0001, 0.5, 0.4964], ["Al", "1b", 0.4987, 0.5, 0.1642], ["N", "1a", 0.3819, 0, 0.0055], ["N", "1a", 0.879, 0, 0.6653], ["N", "1b", 0.3798, 0.5, 0.4909], ["N", "1b", 0.8675, 0.5, 0.1642]], "relaxed_in": "r²SCAN", "starting_structure": "a calculated one from the Materials Project", "slab": {"atoms": 32, "thickness_A": 21.9, "surface_cell": {"a": 3.16, "b": 5.14, "gamma": 90.0}}}, "ground_state": {"method": "r²SCAN", "program": "dft", "energy_above_hull_meV_per_atom": 4, "magnetic_order": "none"}, "notes_on_the_results": {"notes": ["The remaining notes are on the crystal's structure and ground state.", "An estimate puts this formula's other structure higher. It rests on a stored DFT result in the DFT code's r²SCAN."]}, "run_times": {"this_property": ["The learned potential PET-OMat, first guess at the structure, which DFT may not use (8 atoms): 7 s on 4 vCPUs (AMD EPYC).", "The learned potential PET-OMat, screening and relaxations of candidate slabs, 3 runs (at most 128 atoms): from 38 s (1 face) to 3.2 min (13 faces) on 16 vCPUs, summing to 4.6 min.", "r²SCAN single point, 10 runs: from 9 s (8 atoms, 140 k-points) to 59 s (32 atoms, 16 k-points, cell with vacuum) on 4 vCPUs, summing to 4.3 min.", "r²SCAN single point, 5 runs (16 k-points, cell with vacuum): from 20 s to 34 s (both of those: 48 atoms) on 16 vCPUs, summing to 2.3 min.", "r²SCAN relaxation in a fixed cell (24 atoms, 24 k-points, cell with vacuum, 4 steps): 28 s on 4 vCPUs (Intel Xeon 6975P-C).", "r²SCAN relaxation in a fixed cell, 5 runs (cell with vacuum): from 10 s (32 atoms, 12 k-points, 4 steps) to 31 s (32 atoms, 24 k-points, 4 steps) on 16 vCPUs, summing to 1.8 min.", "r²SCAN single point with band energies, 3 runs (cell with vacuum): from 29 s (32 atoms, 28 k-points, bands at 37 k-points) to 52 s (48 atoms, 16 k-points, bands at 38 k-points) on 16 vCPUs (AMD EPYC), summing to 2.1 min.", "r²SCAN single point with band energies, 2 runs (8 atoms, bands at 1 k-point): 6 s (108 k-points) and 6 s (105 k-points) on 4 vCPUs (AMD EPYC).", "HSE06 single point with band energies (8 atoms, 108 k-points, bands at 1 k-point): 12 s on 16 vCPUs (Intel Xeon).", "HSE06 single point, 3 runs (cell with vacuum): from 77 s (24 atoms, 12 k-points) to 3.1 min (32 atoms, 9 k-points) on 16 vCPUs (AMD EPYC), summing to 6.6 min.", "Together these used 5.0 vCPU-hours.", "These runs were for 3 cuts of its faces together."]}}